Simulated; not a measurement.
{"material": "amorphous Hf₉₁Zr₉ oxynitride with 35% N", "family": "amorphous high-κ oxides", "design": {"base": "Hf", "second": "Zr", "second_percent": 9, "third": null, "third_percent": 0, "fourth": null, "fourth_percent": 0, "nitrogen": 35}, "nominal_atomic_percent": {"Hf": 33.68, "N": 22.05, "O": 40.94, "Zr": 3.33}, "method": "One cell of this glass, which learned potentials quenched from the melt and DFT then relaxed. One cell's values scatter about the glass's. Springs kept the hot anions from pairing. So fast a quench leaves more disorder than a real glass has, and the composition may really crystallise or unmix. VASP then calculated the cells in r²SCAN+rVV10 at one k-point, without spin. A cell counts as relaxed if no force is over 0.15 eV/Å. A learned potential proposes how the ions follow a strain or a field, and directions in which it slides are pinned. That can leave one cell's modulus a fifth too high. The moduli are Voigt's averages, an upper bound. Neighbours are counted within 1.32 times the cation's usual distance to its three nearest anions, and their means are over the cations. The mean bond length averages each kind of bond's median. The formation energy is from the elements' crystals and molecules, whose runs had their own cutoff and k-meshes, with no correction. The electrons' responses are plain r²SCAN's. The spectrum is of independent electrons on a finer mesh, with the empty bands raised by HSE06's shift. Tauc's line is fitted where α is 30,000 to 200,000 per cm, and no gap is given where it ends well below the cells' lowest transitions. The index is at 633 nm, from ε∞ in a finite field, with that spectrum's dispersion.", "check_against_measurements": {"summary": "Against measurements on dense films and bulk glasses of oxides and oxynitrides, this method's mean error, and its root-mean-square error in a change, were: density 1% low and 5% (45 cases); Young's modulus 18% low and 21% (29 cases); index 1% high and 3% (34 cases); dielectric constant κ 3% low and 37% (76 cases); Tauc gap 13% low and 23% (31 cases, and 1 with no value). Over amorphous materials of all sorts, they were 1% high and 2% for 50 bond lengths, and 1% high and 13% for 53 coordination numbers. No formation energy or thermal conductivity was compared.", "properties": {"density": {"bar": "met", "least_change_taken_as_resolved": "12%"}, "Young's modulus": {"bar": "missed, with an error in a change of 21% (23% among films), against a bar of 11% and 64% for predicting no change", "least_change_taken_as_resolved": "26%"}, "refractive index": {"bar": "missed, with an error in a change of 4.1% among films, against a bar of 3.5% and 19% for predicting no change", "least_change_taken_as_resolved": "7%"}, "dielectric constant κ": {"bar": "missed, with an error in a change of 37% (45% among films), against a bar of 15% and 90% for predicting no change", "least_change_taken_as_resolved": "57%"}, "Tauc gap": {"bar": "missed, with an error in a change of 23%, against a bar of 9% and 39% for predicting no change", "least_change_taken_as_resolved": "26%"}, "mean bond length": {"bar": "missed, with an error in a change of 2.7% among films, against a bar of 2% and 22% for predicting no change", "least_change_taken_as_resolved": "4%"}, "mean coordination number": {"bar": "missed, with an error in a change of 13% (15% among films), against a bar of 10% and 69% for predicting no change", "least_change_taken_as_resolved": "17%"}}}, "atoms_in_the_cell": {"Hf": 34, "N": 22, "O": 41, "Zr": 3}, "density_g_per_cm3": 9.462, "youngs_modulus_gpa": 156.188, "mean_coordination": 5.973, "mean_bond_length_angstrom": 2.126, "formation_energy_ev_per_atom": -2.977, "static_dielectric_constant": 21.997, "refractive_index": 2.363, "tauc_gap_ev": 3.481, "bulk_modulus_gpa": 141.506, "shear_modulus_gpa": 59.34, "electronic_dielectric_constant": 5.282, "hse06_gap_between_levels_at_gamma_ev": 3.301, "failures": [], "structure_from_the_learned_potential": {"cubic_cell_side_angstrom": 10.875, "positions_angstrom": {"Hf": [[8.268, 10.103, 2.494], [7.651, 1.115, 5.797], [5.924, 5.76, 6.144], [2.138, 2.711, 2.13], [9.189, 1.108, 8.718], [1.201, 5.481, 2.343], [8.76, 4.598, 0.264], [10.336, 2.117, 3.66], [8.677, 9.146, 10.148], [4.294, 5.946, 3.21], [3.24, 4.544, 8.202], [4.049, 3.08, 5.396], [5.787, 6.124, 9.594], [8.931, 6.559, 4.885], [3.31, 7.843, 8.049], [10.774, 0.472, 0.585], [0.054, 8.958, 8.061], [0.635, 3.382, 9.689], [1.237, 5.792, 5.476], [2.278, 10.466, 2.651], [4.702, 0.076, 6.039], [7.489, 6.875, 1.825], [1.52, 1.242, 7.207], [6.016, 10.581, 9.226], [7.199, 3.867, 3.687], [3.228, 0.848, 10.323], [6.096, 2.972, 8.649], [5.345, 9.234, 1.301], [0.189, 6.498, 10.167], [5.078, 1.296, 3.045], [10.603, 8.051, 2.255], [7.814, 8.984, 6.846], [2.686, 8.406, 0.124], [7.462, 1.834, 0.878]], "N": [[0.686, 3.703, 3.274], [8.957, 10.842, 6.996], [3.247, 1.456, 6.291], [7.037, 8.859, 8.745], [7.695, 0.387, 10.135], [4.127, 7.333, 10.053], [5.286, 4.624, 4.39], [1.207, 7.236, 1.025], [0.823, 1.035, 2.49], [5.75, 1.742, 4.911], [4.459, 9.996, 10.512], [6.365, 10.858, 2.108], [7.963, 5.648, 3.291], [9.762, 7.7, 9.175], [9.824, 9.576, 1.177], [1.936, 7.342, 6.527], [10.321, 10.42, 9.451], [9.754, 8.381, 6.162], [6.996, 5.214, 8.107], [7.071, 5.747, 0.229], [4.037, 9.174, 6.79], [2.425, 6.444, 3.872]], "O": [[3.42, 2.466, 3.601], [10.164, 5.435, 6.187], [5.513, 7.288, 2.218], [6.081, 2.748, 2.152], [1.744, 10.282, 0.561], [8.486, 3.428, 1.842], [8.869, 0.054, 4.248], [3.525, 0.974, 1.644], [3.749, 10.379, 4.162], [8.512, 2.56, 4.551], [10.73, 6.482, 3.729], [1.565, 8.15, 9.242], [5.024, 1.69, 9.854], [7.715, 4.775, 5.635], [8.731, 8.242, 3.311], [1.563, 5.277, 9.111], [9.801, 4.764, 9.296], [0.25, 4.65, 0.532], [9.988, 2.15, 10.503], [7.251, 7.277, 5.873], [4.736, 7.158, 4.895], [5.969, 0.926, 7.572], [9.068, 1.042, 1.879], [4.46, 6.238, 7.588], [3.442, 8.845, 2.017], [7.317, 8.747, 0.884], [1.706, 2.187, 0.153], [2.364, 2.81, 8.627], [2.232, 0.201, 8.792], [2.514, 4.396, 6.221], [9.497, 6.625, 0.998], [6.671, 10.139, 5.636], [10.732, 2.406, 8.015], [3.014, 4.666, 1.917], [1.039, 10.17, 6.658], [0.234, 1.342, 5.318], [7.934, 2.561, 7.502], [4.982, 3.733, 7.096], [4.762, 4.372, 9.582], [7.483, 3.179, 10.205], [0.926, 9.223, 3.679]], "Zr": [[8.728, 4.478, 7.464], [3.116, 8.293, 5.042], [10.46, 10.078, 5.254]]}}, "structure_relaxed_by_dft": {"cubic_cell_side_angstrom": 10.864, "positions_angstrom": {"Hf": [[8.238, 10.096, 2.554], [7.695, 1.056, 5.831], [5.93, 5.717, 6.117], [2.152, 2.704, 2.152], [9.103, 1.216, 8.802], [1.216, 5.484, 2.28], [8.775, 4.559, 0.224], [10.362, 2.152, 3.751], [8.643, 9.189, 10.2], [4.332, 5.892, 3.164], [3.252, 4.521, 8.206], [4.05, 3.045, 5.412], [5.828, 6.146, 9.55], [8.918, 6.555, 4.832], [3.324, 7.802, 8.0], [10.72, 0.589, 0.702], [0.253, 9.398, 8.323], [0.623, 3.426, 9.698], [1.246, 5.707, 5.403], [2.276, 10.45, 2.633], [4.754, 0.027, 6.006], [7.475, 6.859, 1.782], [1.507, 1.326, 7.144], [5.95, 10.533, 9.197], [7.188, 3.824, 3.685], [3.106, 0.847, 10.275], [6.067, 2.947, 8.627], [5.331, 9.211, 1.274], [0.148, 6.575, 10.049], [5.046, 1.254, 3.048], [10.583, 8.045, 2.214], [7.919, 8.889, 6.924], [2.703, 8.383, 0.124], [7.421, 1.845, 0.91]], "N": [[0.709, 3.733, 3.297], [9.051, 10.783, 7.119], [3.327, 1.409, 6.399], [6.994, 8.793, 8.818], [7.6, 0.373, 10.157], [4.146, 7.322, 10.035], [5.26, 4.555, 4.385], [1.178, 7.233, 0.969], [0.819, 1.044, 2.589], [5.794, 1.689, 4.902], [4.367, 9.993, 10.495], [6.336, 10.844, 2.09], [7.897, 5.634, 3.266], [9.84, 7.942, 9.064], [9.792, 9.625, 1.237], [2.049, 7.22, 6.448], [10.247, 10.609, 9.655], [9.708, 8.318, 5.933], [7.016, 5.189, 8.067], [7.07, 5.694, 0.199], [4.045, 9.131, 6.74], [2.455, 6.403, 3.817]], "O": [[3.377, 2.39, 3.656], [10.169, 5.416, 6.12], [5.501, 7.259, 2.142], [6.035, 2.731, 2.153], [1.709, 10.272, 0.605], [8.432, 3.45, 1.838], [8.927, 0.043, 4.291], [3.488, 1.021, 1.594], [3.801, 10.396, 4.119], [8.507, 2.532, 4.577], [10.723, 6.448, 3.644], [1.621, 8.162, 9.228], [4.893, 1.651, 9.722], [7.709, 4.738, 5.594], [8.694, 8.183, 3.238], [1.585, 5.282, 9.096], [9.801, 4.867, 9.242], [0.213, 4.689, 0.509], [9.88, 2.29, 10.568], [7.26, 7.235, 5.927], [4.789, 7.103, 4.818], [6.03, 0.892, 7.55], [9.009, 1.066, 1.931], [4.479, 6.197, 7.579], [3.449, 8.816, 2.033], [7.309, 8.76, 0.923], [1.582, 2.149, 0.193], [2.376, 2.762, 8.703], [1.925, 0.121, 8.82], [2.474, 4.281, 6.228], [9.45, 6.698, 0.848], [6.763, 10.056, 5.717], [10.681, 2.475, 8.062], [3.024, 4.615, 1.89], [1.104, 10.194, 6.614], [0.278, 1.478, 5.428], [7.924, 2.537, 7.468], [4.992, 3.733, 7.078], [4.781, 4.361, 9.553], [7.466, 3.131, 10.155], [0.964, 9.175, 3.644]], "Zr": [[8.744, 4.454, 7.392], [3.14, 8.219, 4.965], [10.499, 9.979, 5.265]]}}, "run_times": ["melt and quench on the learned potential PET-MAD-S 1.6 (with VASP's single points, to correct its pressure), 6 runs (100 atoms): 6,469 to 6,926 s each on 4 vCPUs (AMD EPYC).", "r²SCAN+rVV10 relaxation in VASP, 6 runs (100 atoms): 392 to 860 s each on 16 vCPUs (AMD EPYC, Intel Xeon).", "r²SCAN response to a field in VASP, 4 runs (100 atoms): 1,163 to 2,040 s each on 16 vCPUs (AMD EPYC, Intel Xeon).", "r²SCAN+rVV10 force constants in VASP, 4 runs (100 atoms): 647 to 1,039 s each on 16 vCPUs (AMD EPYC).", "r²SCAN+rVV10 elastic constants in VASP, 6 runs (100 atoms): 1,104 to 1,436 s each on 16 vCPUs (AMD EPYC, Intel Xeon).", "HSE06 levels in VASP, 4 runs (100 atoms): 234 to 440 s each on 16 vCPUs (AMD EPYC, Intel Xeon).", "r²SCAN optical spectrum in VASP, 4 runs (100 atoms): 688 to 1,286 s each on 16 vCPUs (AMD EPYC, Intel Xeon)."]}